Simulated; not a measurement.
{"formula": "Rb3Y2PuSe6", "space_group": "C2/m", "property": "refractive index and optical absorption", "method": {"name": "r²SCAN+rVV10 by independent particles, moved to HSE06's gap, without excitons, local fields, phonons or spin–orbit coupling", "program": "dft", "known_error": "We have no test on magnets, and in our tests on 54 other crystals with direct gaps over 1.2 eV, it missed the refractive index measured below the gap by 3% on average."}, "notes": ["Spin–orbit coupling, which is left out, splits a partly filled f shell, and may change the gap and this spectrum markedly.", "The onsets share the error of HSE06's gap. We have no test on such magnets, and in our tests on four magnetic dioxides of actinides HSE06 missed the measured gap by 0.3 eV on average.", "Coordinates of k are in the reciprocal axes of the conventional cell.", "The remaining notes are on the crystal's structure and ground state.", "A partly filled 5f shell has several states in r²SCAN, and a calculation can end in one that is up to 0.1 eV per atom above the lowest, with another gap and another ranking of the magnetic orders.", "r²SCAN puts the filled 5f levels of plutonium too high and the empty ones too low, so the real gap may be much wider than r²SCAN's.", "With spin–orbit coupling a gap in r²SCAN+rVV10 is usually too narrow, so it needn't be nearer the real one than the gap without.", "r²SCAN+rVV10 can choose the wrong magnetic order, or give one to a crystal that really has none."], "caution": "Some of these results are doubtful; see the notes after them.", "values": {"refractive_index_at_long_wavelengths": 2.13, "electronic_permittivity": 4.54, "refractive_index_at_589_nm": 2.21, "refractive_index_at_589_nm_by_polarisation": {"nearly perpendicular to the ab plane": 2.12, "at 4° from a": 2.26, "along b": 2.26}, "birefringence_at_long_wavelengths": 0.112, "birefringence_at_589_nm": 0.143, "abbe_number": null, "onset_of_direct_absorption_at_1_per_μm_eV": 3.03, "onset_above_band_gap_eV": 0.74, "onset_of_direct_absorption_at_10_per_μm_eV": 4.18, "direct_absorption_at_589_nm_per_μm": 0, "efficiency_of_an_ideal_solar_cell_0.5_μm_thick_by_direct_absorption_percent": 2.9}, "structure": {"cell": {"a": 7.362, "b": 12.703, "c": 8.254, "beta": 107.27}, "sites": [["Rb", "2a", 0, 0, 0], ["Rb", "4g", 0, 0.3342, 0], ["Y", "4h", 0, 0.1667, 0.5], ["Pu", "2d", 0, 0.5, 0.5], ["Se", "4i", 0.227, 0, 0.6982], ["Se", "8j", 0.2356, 0.3309, 0.6983]], "relaxed_in": "r²SCAN+rVV10", "starting_structure": "a calculated one from the Alexandria database"}, "ground_state": {"method": "r²SCAN+rVV10", "program": "dft", "energy_above_hull_meV_per_atom": 0, "magnetic_order": "ferromagnetic", "kind_of_order_is_decided_in_this_method": false}, "notes_on_the_results": {"notes": ["Every transition is moved up by 1.79 eV, which makes the least direct gap 2.78 eV, as in HSE06. The band gap in HSE06 is 2.30 eV, and without phonons nothing is absorbed between the two.", "The transition across r²SCAN+rVV10's least direct gap, at the zone-boundary point k = (0.5, 0.5, 0), is forbidden or nearly so: its Kane energy 2|p|²/m is under 0.01 eV. The first transition at that point whose mean Kane energy is 1 eV or more lies 2.69 eV higher.", "Some polarisation reaches 1 per μm at 2.93 eV, and at 3.46 eV all of them do, a spread of 0.53 eV. The first polarisation lies at 4° from a and the last along c, 76° apart. In between, the strongest absorption falls back to 0.33 per μm, at 3.23 eV.", "Up to 10 eV, the mean ε₂, smoothed by 0.1 eV, has peaks of 6.1 at 5.6 eV and 7.2 at 8.1 eV.", "The mean index rises by 0.0689 from 656 to 486 nm, for an Abbe number of 17.6, which doesn't count, since with phonons the crystal would absorb some of that light across its indirect gap.", "Sunlight (AM1.5G) offers 9.0 mA/cm² above the band gap of 2.30 eV, of which a film 500 nm thick on a mirror, with no reflection at its front, absorbs 1.6 by direct transitions. With only the radiative loss of a perfect absorber with that gap, a film's efficiency would be 2.9%. With so indirect a gap a real film also absorbs with a phonon's help, as silicon does, and could be far more efficient. That is as uncertain as the absorption near the edge.", "The shift exceeds the gap that it corrects, so the strength of the absorption near the edge is uncertain. Where that absorption is strong, the index is uncertain too, even at long wavelengths. In a magnet one shift for all transitions is crude, and those within an ion's own shell, which colour many such crystals, are missing. With Pu, spin–orbit coupling could lower the edge by anything from almost nothing to about 1.2 eV, and no value from this spectrum is corrected for that. If p, d or f levels of Pu form a band edge, spin–orbit coupling mixes them, which can brighten a weak or forbidden transition, though not one that parity forbids, and can shrink the spread between polarisations. r²SCAN+rVV10 misplaces the f levels of Pu, so the transitions from or to them are unreliable.", "The remaining notes are on the crystal's structure and ground state.", "The ground state's moments on plutonium are the spins alone, without the orbital moments that spin–orbit coupling brings. The real moments on plutonium, and their order, may be quite different, or they may vanish.", "The magnetic order is undecided, since the lowest states are too close to rank with confidence."]}, "run_times": {"this_property": ["HSE06 single point with band energies, 2 runs (12 atoms, 3×3×3 k-mesh, bands at 9 k-points, spin-polarised): 12 to 15 min each on 16 vCPUs (Intel Xeon).", "PBEsol+U single point, 2 runs (12 atoms, 8 k-points, spin-polarised): 18 to 49 s each on 4 vCPUs (Intel Xeon).", "PBEsol+U search for the lowest filling of the orbitals (12 atoms, 8 k-points, spin-polarised, light settings): 81 s on 4 vCPUs (Intel Xeon).", "r²SCAN+rVV10 single point with independent-particle optics, 2 runs (12 atoms, 128 k-points, spin-polarised): 2.3 min (1 k-point for the optics, 42 empty bands) and 14 min (87 empty bands, k·p interpolation between the k-points) on 16 vCPUs (Intel Xeon).", "Together these used 12 vCPU-hours."]}}